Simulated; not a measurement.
{"film": "amorphous In–Zn oxide (In:Zn = 1:5)", "atoms_in_a_cell": {"In": 12, "Zn": 60, "O": 78}, "method": "Plane-wave PAW calculations in our DFT code, on periodic amorphous cells of about 72 metal atoms, which a learned potential quenched and r²SCAN relaxed. The other methods are single points there, and the nuclei are at rest. DD-PBE0 has 1/ε∞ of exact exchange, and HISS is a double range-separated hybrid. DD-RSH-CAM has Thomas and Fermi's range here, counting the d shells, which isn't fitted to ε(q) as the published method's is. In the gaps that share is 0.253 and that range 1.29 Å⁻¹, while for ε∞ DD-PBE0's share is 1.11 over r²SCAN's ε∞ of the cell. The structures are from the one k-point (¼, ¼, ¼), and the levels and masses from a 2×2×2 mesh that includes Γ. Permittivities are by perturbation theory, with the field on a shifted 2×2×2 mesh. The middle of the smooth cutoff is at 540 eV, or 510 in the hybrids and 570 in TASK, and the ageing's trials were at 330.", "film's_making": "The film is modelled by 6 cubic, periodic and stoichiometric cells of 150 atoms, with no surface and no hydrogen of their own. A learned potential cooled each from a melt, at 30 K/ps from 1,900 to 700 K, at no pressure. Most compositions were cooled more slowly, but those like this one then tend to crystallise. 2 more of this film's cells were dropped for beginning to crystallise. r²SCAN relaxed the cells to zero pressure, though a cube keeps a shear stress of about 1 GPa, and aged them: it put a vacancy (neutral, and +2) or a proton at each O, or a hydride beside each metal atom, relaxed, undid that and relaxed again, and kept any form that was over 0.04 eV lower with no O–O or metal–metal bond. A wider search can still find lower ones. A sputtered or ALD film isn't made so, and its structure may differ.", "definitions": "The gap is from the highest filled level to the lowest empty one. The former is a localised tail state, so it isn't a Tauc gap. An edge's zero is the electrostatic potential within 0.5 Å of the O nuclei, less the free atom's, as a mean. It depends on the PAW datasets, so only changes between films in one method mean anything. Those aren't band offsets, since the zero moves with O's neighbours, as a core level does. The mass is the mean of three at the conduction band's minimum, with no carriers. The ions' part is harmonic and at fixed strain, and one soft mode can raise it greatly, so a film's is its cells' median. A metal atom is bonded to each O within 2.65 Å for In, 2.4 for Ga and 2.5 for Zn. The number of atoms that a state is spread over is the inverse of the sum of their shares' squares. Bragg strength is the mean of the three largest |⟨exp(ik·r)⟩|², and crystal-like atoms are counted by Steinhardt's q₆, each for the more ordered of the cations and the anions. A cell that passed 0.35 or 25% was dropped.", "known_errors": "In one cell of InGaZnO₄, Γ alone gave gaps within 0.05 eV (1.1%) of this mesh's in r²SCAN, TASK, HSE06, PBE0, DD-RSH-CAM and G₀W₀, and finer meshes raised r²SCAN's ε∞ by 0.4%. G₀W₀'s gap there, at Γ, was 21% wider from HSE06 than from r²SCAN. Before any ageing, eight cells of InGaZnO₄ that were three times as large had mean gaps at Γ 11 ± 4% narrower in r²SCAN and 7 ± 2% in HSE06 than eight of this size (with standard errors). So the gap isn't converged in size, probably since a larger cell holds a deeper tail state. In r²SCAN those cells were 1.3 ± 0.8% denser, and their mean bonds 0.1 to 0.2% longer. For ten cells drawn at random across the films, r²SCAN in VASP (at 600 eV, with its own PAW datasets) gave gaps at Γ 1.2 to 2.7% narrower than our DFT code's, and pressures of 0.8 to 1.1 GPa, which our DFT code's stiffnesses turn into 0.8 to 1.2% more volume. With harder datasets, at 750 eV and Γ alone, one of them had −0.6 GPa.", "lab_check": "Against measured films, r²SCAN's densities of InGaZnO₄, In₂O₃ and Ga₂O₃ were 2.3% off and the peaks of six bond lengths 0.9% (root mean squares), within our bars of 5 and 2%. Ten measured gaps, of eight compositions from In:Ga:Zn 1:0:1 to Ga₂O₃, were compared with the nearest of ours. On average HSE06's were 21% too narrow, which misses our bar of 15%, r²SCAN's 56%, TASK's 25% and those of G₀W₀ on r²SCAN 6%, while HISS's were 8% too wide, DD-PBE0's 9% and DD-RSH-CAM's 34%. A measured gap is an extrapolated onset, which leaves out the tail states that set these. HSE06's changes with composition were off by 18% of the measured changes (0.14 eV), within our bar of 50%. With no bar set, for InGaZnO₄ and Ga₂O₃ the root of DD-PBE0's ε∞ was 3 to 5% under the refractive index at 620 to 980 nm, and that ε∞ with the ions' part was 1 and 10% over the static permittivity. The masses and edges weren't checked.", "cell": 2, "structure_in_r²SCAN": {"cube's_side_Å": 12.2385, "positions_Å": ["In 2.459 2.155 10.372", "In 8.710 11.329 10.667", "In 7.773 4.833 5.694", "In 4.218 9.336 8.105", "In 0.762 5.430 9.116", "In 9.119 9.117 5.085", "In 11.214 11.975 5.999", "In 6.056 10.360 3.625", "In 4.004 7.203 1.967", "In 7.858 10.534 7.499", "In 10.110 1.525 0.914", "In 5.910 0.201 9.373", "Zn 3.713 10.635 1.569", "Zn 8.881 4.542 3.060", "Zn 0.183 8.997 4.757", "Zn 10.909 6.883 10.411", "Zn 1.020 9.320 1.752", "Zn 6.071 9.888 12.229", "Zn 11.398 10.417 11.903", "Zn 3.277 4.172 8.060", "Zn 2.934 10.932 10.822", "Zn 7.092 8.256 9.733", "Zn 5.568 3.703 10.366", "Zn 0.972 1.810 3.943", "Zn 5.860 2.801 7.707", "Zn 0.807 6.629 0.437", "Zn 10.397 4.253 7.977", "Zn 4.448 1.137 3.214", "Zn 5.242 11.621 6.260", "Zn 1.274 10.831 7.289", "Zn 11.830 4.643 2.943", "Zn 0.978 4.493 5.846", "Zn 1.143 8.464 9.537", "Zn 8.802 8.194 12.210", "Zn 5.821 6.150 8.227", "Zn 10.489 9.765 8.707", "Zn 10.208 4.837 0.319", "Zn 11.183 11.272 2.899", "Zn 5.593 4.451 2.663", "Zn 0.910 3.160 0.698", "Zn 12.213 0.049 9.726", "Zn 8.745 1.561 7.341", "Zn 4.372 5.090 5.287", "Zn 4.045 8.146 10.894", "Zn 11.848 7.943 7.240", "Zn 8.978 7.108 7.748", "Zn 8.715 10.134 1.895", "Zn 4.137 2.027 0.714", "Zn 6.347 0.207 0.667", "Zn 6.264 7.847 5.822", "Zn 3.572 9.132 4.676", "Zn 8.479 2.093 9.944", "Zn 0.603 2.219 7.720", "Zn 7.612 3.373 0.018", "Zn 6.148 6.470 0.045", "Zn 8.261 0.018 4.393", "Zn 2.668 4.210 2.465", "Zn 2.600 7.124 6.537", "Zn 11.031 3.053 10.370", "Zn 7.401 2.118 2.558", "Zn 10.279 2.033 4.178", "Zn 1.646 6.695 3.676", "Zn 8.319 5.386 10.367", "Zn 6.265 2.308 5.102", "Zn 1.154 0.042 0.704", "Zn 10.874 7.878 1.848", "Zn 10.566 5.976 5.098", "Zn 3.048 2.249 5.806", "Zn 2.172 11.462 4.175", "Zn 3.360 0.489 8.036", "Zn 7.561 7.164 2.919", "Zn 3.215 4.988 11.544", "O 4.498 0.199 1.477", "O 5.196 0.971 7.367", "O 6.859 8.192 11.732", "O 8.965 0.985 11.528", "O 2.653 2.268 8.086", "O 4.059 3.170 11.405", "O 11.681 0.605 4.046", "O 7.055 3.781 3.793", "O 4.121 9.817 12.078", "O 6.473 2.106 0.871", "O 2.812 1.035 4.214", "O 11.080 4.965 9.771", "O 2.402 4.443 9.831", "O 4.263 3.107 2.416", "O 7.070 11.076 5.513", "O 10.755 11.096 10.115", "O 3.744 0.318 10.001", "O 8.399 9.626 9.371", "O 6.646 4.890 11.433", "O 9.331 10.082 0.059", "O 1.250 7.100 7.907", "O 1.894 11.004 2.191", "O 1.894 4.891 0.710", "O 8.952 3.727 1.408", "O 10.527 7.739 8.695", "O 1.159 2.567 5.726", "O 9.463 6.507 11.606", "O 1.078 11.338 11.197", "O 11.417 5.955 1.547", "O 8.055 0.135 8.619", "O 11.331 3.073 0.141", "O 10.411 3.915 4.127", "O 7.074 8.586 4.176", "O 11.992 8.705 0.392", "O 0.212 9.584 8.242", "O 3.153 10.994 7.288", "O 6.828 10.729 1.712", "O 3.511 5.723 3.528", "O 7.465 2.930 6.557", "O 4.347 8.221 6.303", "O 7.621 6.459 8.977", "O 2.801 5.198 6.462", "O 5.815 10.649 8.104", "O 2.896 9.225 9.738", "O 1.944 8.142 4.963", "O 4.669 3.206 5.675", "O 6.546 2.213 9.601", "O 1.902 7.540 1.927", "O 9.917 10.434 6.736", "O 6.017 6.258 2.054", "O 9.487 0.957 5.665", "O 0.158 0.264 7.658", "O 4.385 9.079 2.796", "O 0.959 3.281 2.713", "O 9.102 1.213 2.763", "O 0.657 6.956 10.694", "O 8.684 6.107 4.192", "O 0.091 4.166 7.540", "O 0.250 5.705 4.530", "O 11.435 12.069 1.110", "O 9.510 5.450 6.748", "O 9.332 10.697 3.674", "O 6.586 11.500 11.181", "O 4.134 6.662 12.116", "O 6.023 5.917 6.144", "O 8.946 8.121 1.974", "O 2.088 1.681 0.245", "O 5.211 7.789 9.216", "O 9.911 2.485 8.588", "O 0.400 1.967 9.843", "O 6.360 0.900 3.817", "O 0.742 10.781 5.356", "O 9.038 3.717 10.933", "O 7.923 8.423 6.731", "O 5.124 4.404 8.563", "O 10.885 7.946 5.527", "O 11.703 9.341 3.020", "O 4.291 10.950 4.663"], "greatest_shear_stress_from_being_held_cubic_GPa": 2.0}, "network_in_r²SCAN": {"percent_of_atoms_by_their_number_of_bonds": {"In": {"5": 67, "6": 33}, "Zn": {"3": 2, "4": 78, "5": 20}, "O": {"3": 1, "4": 94, "5": 5}}, "bonds'_quartiles_Å": {"In–O": [2.124, 2.15, 2.212], "Zn–O": [1.947, 1.993, 2.034]}, "percent_of_linked_polyhedra_that_share": {"a corner": 84, "an edge": 16, "a face": 0}, "radius_of_a_cell's_widest_void_to_the_nuclei_Å": 2.3, "Bragg_strength": 0.25, "percent_of_crystal-like_atoms": 11, "mean_Bader_charges_e": {"In": 1.91, "Zn": 1.29, "O": -1.28}}, "edge_states_in_HSE06": {"highest_filled": {"atoms_that_it_is_spread_over": 17, "percent_on": {"In": 1, "Zn": 19, "O": 80}}, "lowest_empty": {"atoms_that_it_is_spread_over": 134, "percent_on": {"In": 13, "Zn": 42, "O": 45}}}, "values": {"gap, in eV": {"r²SCAN": 0.86, "TASK": 1.68, "HSE06": 1.95, "HISS": 2.81, "DD-PBE0": 2.67, "DD-RSH-CAM": 3.45, "G₀W₀ on r²SCAN": 2.26}, "valence edge against a reference at the O atoms, in eV": {"r²SCAN": -9.93, "TASK": -10.39, "HSE06": -10.76, "HISS": -11.76, "DD-PBE0": -11.19, "DD-RSH-CAM": -12.03}, "conduction edge against a reference at the O atoms, in eV": {"r²SCAN": -9.07, "TASK": -8.71, "HSE06": -8.81, "HISS": -8.94, "DD-PBE0": -8.52, "DD-RSH-CAM": -8.58}, "electron's effective mass, in m₀": {"r²SCAN": 0.194, "TASK": 0.259, "HSE06": 0.238}, "optical permittivity ε∞": {"r²SCAN": 4.54, "DD-PBE0": 3.95}, "ions' part of the static permittivity": {"r²SCAN": 7.7}, "density, in g/cm³": {"r²SCAN": 5.93}, "mean In–O bond, in Å": {"r²SCAN": 2.177}, "mean Zn–O bond, in Å": {"r²SCAN": 2.008}, "mean number of bonds of In": {"r²SCAN": 5.33}, "mean number of bonds of Zn": {"r²SCAN": 4.18}, "mean number of bonds of O": {"r²SCAN": 4.04}}, "ageing_in_r²SCAN": {"trials": 665, "of_which_lowered_the_cell": 11, "lower_forms_taken": 8, "each_cell's_fall_in_energy_eV": [1.37], "like_trials_afterwards_at_random_sites": 24, "falls_of_over_0.04_eV_in_those": []}, "note_on_the_runs": "A run of the ageing, or of its test, holds dozens to hundreds of relaxations, of which only the longest gives the steps and atoms below. A figure in a warning there is one run's.", "run_times": ["anneals by molecular dynamics, and relaxations with a learned potential, and not DFT, 3 runs (150 atoms): 100 to 1,081 s each on one shared H100.", "r²SCAN relaxation of the atoms and the volume, in our DFT code, 2 runs (150 atoms): 8 s each on one H200.", "r²SCAN relaxations that age the cell, in our DFT code, 2 runs (149 to 151 atoms): 344 to 1,212 s each on one H200.", "permittivities by perturbation theory, in r²SCAN and then DD-PBE0, in our DFT code (150 atoms): 118 s on one H200.", "single points in r²SCAN, TASK, HSE06, HISS, DD-PBE0, DD-RSH-CAM, with the search for lower states, in our DFT code (150 atoms): 134 s on one H200.", "G₀W₀ on r²SCAN, in our DFT code (150 atoms): 32 s on one H200.", "effective masses by perturbation theory, in r²SCAN, TASK and HSE06, in our DFT code (150 atoms): 19 s on one H200.", "r²SCAN relaxations that test the cell's ageing, in our DFT code (149 atoms): 74 s on one H200."]}